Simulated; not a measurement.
{"formula": "LaNb3O9", "space_group": "P2_1/m", "property": "elastic stiffness", "method": {"name": "r²SCAN, from the stresses under strains of about 1% with the atoms relaxed, at 0 K", "program": "dft", "known_error": "In our tests of r²SCAN on semiconductors and insulators without moments, the bulk modulus was typically 6% from the measured one (167 crystals), and the shear modulus 4%, mostly too high (57)."}, "notes": ["The constants are the independent ones, in Voigt's notation, with x along a and y in the plane of a and b.", "The first three moduli are a polycrystal's, as Hill's means of Reuss's and Voigt's bounds, and they give the sound speeds and the Debye temperature. The hydrostatic bulk modulus is a single crystal's, in the limit of zero pressure. The minimum conductivity is Cahill's estimate of what vibrations alone would carry in the same solid fully disordered, at high temperature, and isn't the crystal's.", "An elastically stable crystal can still have unstable vibrations.", "The remaining notes are on the crystal's structure and ground state.", "In a wide-gap oxide of Ti, V, Nb, Ta, Mo or W, the gap in r²SCAN is typically 0 to 15% below the measured edge of absorption, by our tests."], "structure": {"cell": {"a": 5.479, "b": 7.592, "c": 8.216, "beta": 91.99}, "sites": [["La", "2e", 0.033, 0.25, 0.4358], ["Nb", "2a", 0, 0, 0], ["Nb", "4f", 0.4774, 0.0079, 0.7014], ["O", "2e", 0.08, 0.25, 0.9868], ["O", "2e", 0.3599, 0.25, 0.6636], ["O", "2e", 0.4487, 0.25, 0.3105], ["O", "4f", 0.157, 0.5511, 0.7879], ["O", "4f", 0.2692, 0.5357, 0.4658], ["O", "4f", 0.3156, 0.5468, 0.1219]], "relaxed_in": "r²SCAN", "starting_structure": "a calculated one from the Alexandria database"}, "values": {"bulk_modulus_GPa": 133, "shear_modulus_GPa": 78.3, "young_modulus_GPa": 196, "poisson_ratio": 0.25, "elastically_stable": true, "elastic_constants_GPa": {"C11": 246, "C12": 60.6, "C13": 115, "C22": 319, "C23": 40.4, "C33": 209, "C44": 50.3, "C55": 99.0, "C66": 80.5, "C15": -1.3, "C25": 12.4, "C35": -4.6, "C46": -2.3}, "density_g_per_cm3": 5.46, "hydrostatic_bulk_modulus_GPa": 132, "bulk_modulus_bounds_GPa": [132, 134], "shear_modulus_bounds_GPa": [73.4, 83.2], "universal_anisotropy_index": 0.69, "bulk_over_shear_modulus": 1.7, "young_moduli_along_x_y_z_GPa": [179, 301, 155], "linear_compressibilities_along_x_y_z_per_TPa": [1.97, 2.36, 3.24], "longitudinal_sound_speed_km_per_s": 6.59, "transverse_sound_speed_km_per_s": 3.79, "mean_sound_speed_km_per_s": 4.21, "debye_temperature_K": 531, "minimum_lattice_thermal_conductivity_W_per_m_K": 1.4}, "ground_state": {"method": "r²SCAN", "program": "dft", "energy_above_hull_meV_per_atom": 0, "magnetic_order": "none"}, "run_times": {"this_property": ["r²SCAN relaxation in a fixed cell for the elastic constants, 9 runs (26 atoms, 54 k-points): from 14 s (3 steps) to 36 s (8 steps) on 16 vCPUs (AMD EPYC), summing to 3.6 min."]}}